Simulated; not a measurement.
{"formula": "Zr10NiSnSb4", "space_group": "I422", "property": "Mössbauer parameters", "of": {"nucleus": "121Sb"}, "method": {"name": "r²SCAN", "program": "dft", "known_error": "In our tests its isomer shifts missed 16 measured ones by 0.5 mm/s on average, and its quadrupole couplings missed 83 measured ones of various elements, three of them Sb's, by 10% in the median."}, "notes": ["The parameters are for atoms at rest. Velocities are for the γ ray of 37.13 keV. The coupling is eQVzz, for the ground level's tabulated quadrupole moment Q of −543 mb (Stone, IAEA, INDC(NDS)-0833, 2021).", "The hyperfine field rests on the calculated magnetic order, leaves out its orbital and dipolar parts, and isn't given as a value. At Sb in Pd₂MnSb it was 15% too large (Phys. Rev. C 13, OSTI 7362589).", "The isomer shift is against InSb, from the density at the nucleus by a straight line that is fitted to the measured shifts of 16 sites. In our tests that line put InSb itself at +0.47 mm/s, and not at zero. How well it ranks similar crystals hasn't been tested.", "Spin–orbit coupling is left out, which can move the gradients at and beside Sn and Sb. In our tests it moved some heavy elements' by next to nothing, and Bi's in Bi₂Se₃ by over half.", "The gradients are those of the magnetic state, whose order, uneven filling of the orbitals or slight distortion can give a site a gradient or an asymmetry that the structure's symmetry forbids.", "Where the asymmetry is near 1, the signs and Vzz's axis say little."], "caution": "The crystal's structure or ground state is in some doubt; see the notes after the results.", "values": {"sites": {"Sb": {"isomer_shift_mm_per_s": 2.23, "quadrupole_coupling_mm_per_s": -5.17, "Vzz_1e21_V_per_m2": 11.8, "asymmetry": 0.91, "Vzz_axis": "at 62° to its shortest bond (to Zr)", "contact_hyperfine_field_T": null}}}, "structure": {"cell": {"a": 11.153, "c": 5.545}, "sites": [["Zr", "4c", 0, 0.5, 0], ["Zr", "16k", 0.0769, 0.2156, 0.2423], ["Ni", "2a", 0, 0, 0], ["Sn", "2b", 0, 0, 0.5], ["Sb", "8j", 0.1632, 0.6632, 0.25]], "relaxed_in": "r²SCAN", "starting_structure": "a calculated one from the Materials Project"}, "ground_state": {"method": "r²SCAN", "program": "dft", "energy_above_hull_meV_per_atom": 21, "magnetic_order": "antiferromagnetic", "kind_of_order_is_decided_in_this_method": false}, "notes_on_the_results": {"notes": ["At Sb the calculation gives a contact hyperfine field of size 0.1 to 1.1 T.", "By Löwdin's projections, Sb's valence shell holds 1.47 s and 3.74 p electrons, of which the p orbital along the axis of Vzz holds 1.22 electrons, and the two across it 1.26 each on average. These counts move charge from anions to cations, so they compare only between sites with like neighbours, and to about 0.03 electron. In our tests an imbalance of under 0.2 electron followed the gradient poorly. In a few test crystals an s electron was worth about −19 mm/s of shift, and a p electron +1.", "The remaining notes are on the crystal's structure and ground state.", "The magnetic order is undecided, since the lowest states are too close to rank with confidence. Only some starts reach its moments, and DFT often gives such a metal moments that the real one lacks, so this one's may not be real."]}, "run_times": {"this_property": ["r²SCAN single point with electric field gradients, 2 runs (32 atoms, spin-polarised): 10 min (72 k-points) and 18 min (144 k-points) on 16 vCPUs (Intel Xeon).", "r²SCAN single point (32 atoms, 180 k-points, spin-polarised): 26 min on 16 vCPUs (Intel Xeon).", "Together these used 15 vCPU-hours."]}}